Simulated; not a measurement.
{"formula": "Na3YPu2Te6", "space_group": "C2/m", "property": "effective masses", "method": {"name": "r²SCAN+rVV10 without spin–orbit coupling or phonons, as the bare bands' conductivity masses, averaged over each edge's carriers at 300 K", "program": "The DFT code and BoltzTraP2 26.3.1", "known_error": "We have no test on magnets or on bands as narrow as its electrons', whose masses depend strongly on the functional, and whose real carriers often hop as small polarons."}, "notes": ["A carrier's mass is the harmonic mean over directions.", "The distance to the next band is the least at one k-point, among the states within 0.1 eV of the edge.", "The moments are held in their order, which a real crystal may have lost at 300 K. Another order, even of nearly the same energy, can halve or double a heavy mass.", "Values are capped at 50 mₑ. A heavier mass is only rough, and the interpolation's noise can make it far too light.", "In reality an actinide's 5f bands are much changed by spin–orbit coupling and by correlation, which are left out, so the figures for any edge that is made of them are only a rough guide.", "The remaining notes are on the crystal's structure and ground state.", "A partly filled 5f shell has several states in r²SCAN, and a calculation can end in one that is up to 0.1 eV per atom above the lowest, with another gap and another ranking of the magnetic orders.", "With moments on an open 5f shell, the gap in r²SCAN+rVV10 was typically one to two thirds of HSE06's in our tests, both without spin–orbit coupling, which may narrow them.", "r²SCAN+rVV10 can choose the wrong magnetic order, or give one to a crystal that really has none."], "caution": "Some of these results are doubtful; see the notes after them.", "structure": {"cell": {"a": 7.789, "b": 13.385, "c": 7.807, "beta": 109.24}, "sites": [["Na", "2a", 0, 0, 0], ["Na", "4g", 0, 0.3322, 0], ["Y", "2d", 0, 0.5, 0.5], ["Pu", "4h", 0, 0.1667, 0.5], ["Te", "4i", 0.2509, 0, 0.7377], ["Te", "8j", 0.2429, 0.3358, 0.7384]], "relaxed_in": "r²SCAN+rVV10", "starting_structure": "a calculated one from the Alexandria database"}, "values": {"electron_mass_mₑ": 31, "electron_masses_by_direction_mₑ": {"along b": 20, "at 17° from a": 28, "at 17° from the normal to the ab plane": "over 50"}, "electron_density_of_states_mass_mₑ": 12, "effective_density_of_conduction_states_at_300_K_per_cm3": 1.1e+21, "distance_to_the_next_conduction_band_of_its_spin_eV": 0.0, "hole_mass_mₑ": 0.7, "hole_masses_by_direction_mₑ": {"at 2° from a": 0.32, "along b": 1.1, "at 2° from the normal to the ab plane": 3.3}, "hole_density_of_states_mass_mₑ": 0.87, "effective_density_of_valence_states_at_300_K_per_cm3": 2e+19, "distance_to_the_next_valence_band_of_its_spin_eV": 0.11}, "ground_state": {"method": "r²SCAN+rVV10", "program": "dft", "energy_above_hull_meV_per_atom": 0, "magnetic_order": "antiferromagnetic"}, "notes_on_the_results": {"notes": ["Electrons: 20.4 mₑ along b, 27.8 at 17° from a and 94 at 17° from the normal to the ab plane, with a harmonic mean of 31.4. Their density-of-states mass, with all bands and valleys, is 12.5 mₑ. At the edge's own wavevector, the next band of its spin lies 0.09 eV higher. Among the states within 0.1 eV of the edge, that vertical distance falls to zero.", "HSE06 puts a band edge in another valley, so the masses may differ from these.", "The gap of these bands, 0.68 eV, is well under HSE06's, 1.74, so their edges may be other states than the real ones, or have other shapes.", "The magnetic cell is twice as large as the crystal's primitive cell. That folds the bands, so the next band can be the same one, brought from another wavevector.", "The remaining notes are on the crystal's structure and ground state.", "The ground state's moments on plutonium are the spins alone, without the orbital moments that spin–orbit coupling brings. The real moments on plutonium, and their order, may be quite different, or they may vanish.", "The ground state's band edges weren't searched for again with spin–orbit coupling, so its gap with that may be too wide."]}, "run_times": {"this_property": ["r²SCAN+rVV10 single point with band energies, 6 runs (24 atoms, 72 k-points, spin-polarised): from 3.0 min (bands at 71 k-points) to 17 min (bands at 320 k-points) on 16 vCPUs, summing to 70 min.", "BoltzTraP2, band interpolation and Boltzmann transport (24 atoms, 20 bands, 498 irreducible k-points): 16 s on 4 vCPUs (AMD EPYC).", "Together these used 19 vCPU-hours."]}}